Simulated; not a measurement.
{"formula": "BaNbF6", "space_group": "R-3m", "property": "effective masses", "method": {"name": "r²SCAN without spin–orbit coupling or phonons, as the bare bands' conductivity masses, averaged over each edge's carriers at 300 K", "program": "The DFT code and BoltzTraP2 26.3.1"}, "notes": ["A carrier's mass is the harmonic mean over directions.", "The distance to the next band is the least at one k-point, among the states within 0.1 eV of the edge.", "A density-of-states mass is that of one band with both spins which would hold as many carriers.", "The moments are held in their order, which a real crystal may have lost at 300 K. Another order, even of nearly the same energy, can halve or double a heavy mass.", "Coordinates of k are in the reciprocal axes of the conventional cell.", "The remaining notes are on the crystal's structure and ground state.", "r²SCAN can choose the wrong magnetic order, or give one to a crystal that really has none."], "caution": "Some of these results are doubtful; see the notes after them.", "values": {"electron_mass_mₑ": 30, "electron_masses_by_direction_mₑ": {"in the ab plane": 42, "along c": 19}, "electron_density_of_states_mass_mₑ": 18, "effective_density_of_conduction_states_at_300_K_per_cm3": 1.9e+21, "conduction_bottom_at": "zone-boundary point k = (0.5, 0.5, 0)", "distance_to_the_next_conduction_band_of_its_spin_eV": 0.0, "distance_to_the_conduction_bottom_of_the_other_spin_eV": 0.46, "hole_mass_mₑ": 22, "hole_masses_by_direction_mₑ": {"in the ab plane": 19, "along c": 32}, "hole_density_of_states_mass_mₑ": 16, "effective_density_of_valence_states_at_300_K_per_cm3": 1.6e+21, "valence_top_at": "zone-boundary point k = (0.5, 0, 0.5)", "distance_to_the_next_valence_band_of_its_spin_eV": "over 3", "distance_to_the_valence_top_of_the_other_spin_eV": "over 3"}, "structure": {"cell": {"a": 7.597, "c": 7.292}, "sites": [["Ba", "3a", 0, 0, 0], ["Nb", "3b", 0, 0, 0.5], ["F", "18h", 0.1226, 0.8774, 0.657]], "relaxed_in": "r²SCAN", "starting_structure": "a calculated one, made by putting other elements into a structure from the Materials Project or the Crystallography Open Database and relaxing it with the learned potential PET-OMat"}, "ground_state": {"method": "r²SCAN", "program": "dft", "energy_above_hull_meV_per_atom": 45, "magnetic_order": "ferromagnetic", "kind_of_order_is_decided_in_this_method": false}, "notes_on_the_results": {"notes": ["Holes, whose edge lies at the zone-boundary point k = (0.5, 0, 0.5): 18.7 mₑ in the ab plane and 32.2 along c, with a harmonic mean of 21.8. Their density-of-states mass, that of one band with both spins which would hold as many carriers as all their valleys do, is 16.1 mₑ. At the edge's own wavevector, the next band of its spin lies 5.52 eV lower. Among the states within 0.1 eV of the edge, that vertical distance falls to about 5.18 eV. The other spin's edge lies about 5.20 eV lower.", "The gap of these bands, 0.73 eV, is well under HSE06's, 2.26, so their edges may be other states than the real ones, or have other shapes.", "The remaining notes are on the crystal's structure and ground state.", "Another structure of this formula, one from OQMD in space group C2/m, lies 6 meV per atom below the crystal.", "The magnetic order is undecided, since the lowest states are too close to rank with confidence.", "The gap depends on the order: in r²SCAN and on the same k-points, another state, with opposed spins and no net moment, has a gap that is 0.10 eV wider.", "Without a U, the gap in r²SCAN of a compound with moments on an open d shell can be several times too narrow."], "on_the_method": {"known_error": "We have no test on magnets or on bands as narrow as its electrons' and holes', whose masses depend strongly on the functional, and whose real carriers often hop as small polarons."}}, "run_times": {"this_property": ["r²SCAN single point with band energies, 4 runs (8 atoms, 432 k-points, spin-polarised): from 10 s (bands at 62 k-points) to 15 s (bands at 320 k-points) on 16 vCPUs (AMD EPYC), summing to 51 s.", "BoltzTraP2, band interpolation and Boltzmann transport (8 atoms, 4 bands, 87 irreducible k-points): 5 s on 4 vCPUs (AMD EPYC).", "Together these used 14 vCPU-minutes."]}}